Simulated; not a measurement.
{"material": "amorphous Zr₇₇Ti₁₆B₇", "nominal_atomic_percent": {"B": 7.0, "Ti": 16.0, "Zr": 77.0}, "how_its_cells_were_made": "The learned potential PET-MAD-S 1.6 cooled 6 melts of about 100 atoms (starting temperature 3700 to 4200 K) at 110 to 1000 K/ps, with its pressure corrected to DFT's, to 45% of their starting temperature, and then to 300 K in a few ps. VASP, in r²SCAN at one k-point, without spin, then relaxed each glass's atoms and volume at 0 K. So fast a quench leaves more disorder than a real glass has, and the composition may really crystallise or unmix.", "cell": "Number 6 of 6. One cell's values scatter about the glass's.", "atoms_in_the_cell": {"B": 8, "Ti": 16, "Zr": 78}, "structure": {"method": "A learned potential's quench, relaxed in r²SCAN by VASP.", "cubic_cell_side_angstrom": 12.879, "positions_angstrom": {"B": [[9.87, 0.48, 12.54], [10.48, 1.38, 11.13], [11.1, 3.07, 11.18], [11.54, 7.82, 7.65], [11.74, 4.25, 10.09], [4.12, 2.88, 5.03], [5.93, 11.65, 3.12], [12.68, 8.83, 8.42]], "Ti": [[8.17, 11.12, 3.05], [11.12, 7.21, 5.43], [6.96, 3.11, 5.26], [4.08, 0.16, 12.59], [7.17, 0.49, 4.28], [8.26, 0.6, 10.53], [4.3, 2.67, 0.88], [1.13, 12.21, 0.08], [2.21, 1.68, 11.7], [2.52, 4.27, 6.05], [2.51, 3.78, 3.44], [6.14, 2.02, 12.07], [2.48, 9.36, 3.75], [8.34, 4.57, 7.29], [1.97, 1.47, 1.65], [5.03, 11.11, 8.23]], "Zr": [[0.04, 11.43, 8.65], [12.43, 1.88, 7.05], [11.53, 11.96, 11.34], [0.94, 4.1, 11.6], [10.98, 11.66, 1.36], [7.02, 11.09, 5.83], [12.3, 1.64, 3.48], [7.28, 3.19, 2.17], [5.23, 0.71, 9.65], [12.35, 6.73, 9.97], [7.93, 10.91, 8.98], [4.98, 3.75, 7.26], [3.4, 6.71, 4.8], [0.45, 9.55, 1.45], [10.78, 8.43, 12.47], [10.59, 9.39, 9.61], [3.52, 7.71, 1.9], [9.98, 2.66, 9.01], [11.27, 5.0, 12.66], [2.11, 1.49, 5.21], [5.96, 9.9, 1.13], [10.85, 6.94, 2.48], [4.95, 0.92, 6.45], [6.62, 6.7, 2.39], [12.48, 12.26, 5.68], [6.43, 6.06, 9.47], [4.89, 8.59, 9.96], [5.08, 4.5, 3.61], [0.75, 6.86, 3.46], [10.47, 3.91, 2.56], [5.86, 11.15, 11.27], [12.55, 4.41, 4.94], [9.86, 2.63, 5.4], [11.19, 5.11, 7.62], [6.93, 3.1, 9.51], [4.1, 3.86, 10.67], [3.53, 11.46, 1.85], [9.08, 7.36, 7.77], [10.41, 9.93, 6.72], [6.35, 4.69, 12.54], [0.84, 6.75, 6.96], [2.15, 9.07, 8.91], [6.48, 8.68, 7.6], [2.57, 1.72, 8.54], [0.57, 9.41, 6.09], [7.82, 1.01, 7.34], [8.74, 8.92, 1.52], [8.73, 6.05, 0.43], [10.38, 12.68, 8.54], [5.34, 7.34, 12.5], [3.06, 9.56, 12.32], [6.26, 6.25, 6.0], [11.32, 9.79, 3.78], [0.76, 6.99, 0.21], [2.41, 11.89, 7.11], [12.73, 1.57, 10.0], [9.72, 12.41, 5.07], [0.43, 4.07, 1.78], [3.27, 5.09, 0.75], [5.58, 9.02, 4.01], [7.98, 8.28, 11.01], [9.42, 1.08, 2.27], [2.64, 11.88, 10.3], [9.44, 5.46, 10.23], [1.04, 4.21, 8.59], [3.72, 9.1, 6.47], [3.68, 6.24, 8.05], [4.7, 1.32, 3.23], [8.95, 2.83, 12.43], [4.03, 11.6, 4.72], [0.99, 11.93, 3.19], [8.73, 11.05, 12.14], [6.83, 12.87, 1.08], [0.37, 9.48, 11.2], [8.57, 8.55, 4.69], [2.67, 6.66, 10.88], [8.76, 5.48, 4.49], [11.97, 1.72, 0.3]]}}, "density": {"method": "The volume that VASP's r²SCAN gave after the learned potential's quench.", "known_error": "Against 31 measured amorphous metals it was 3% high on average, and its root-mean-square error in a change was 9%.", "g_per_cm3": 6.19}, "resistivity": {"method": "Calculated by the Kubo–Greenwood formula, in r²SCAN without spin, by our plane-wave PAW DFT code, at 500 eV on a shifted 3×3×3 mesh. The formula's delta function is broadened to a half-width of 0.1 eV at 1/e of its height. The conductivity is averaged over the axes. The structure is VASP's relaxed one, with no thermal motion, so the temperature enters only by the Fermi function. Spin–orbit coupling, localisation beyond the cell, and a real sample's impurities, voids and surfaces are left out.", "known_error": "It narrowly missed our bar on 93 measured amorphous metals with under 40% of Mn, Fe and Co. It was about 10% low on average, and the root-mean-square error of the logarithm was 26% (32% among films), against 53% for one constant. By a split made afterwards, the 71 that are based on transition metals give 21% against 28%, with 83% of clearly different pairs in the right order, where our bar is 85%. All ten that measure over 300 µΩ cm came out at 0.4 to 0.7 of that. Only one of the 93 held nitrogen, and none was a boride or phosphide of an early transition metal.", "cautions": ["Some of these results are doubtful; see the notes after them."], "at_300_k_microohm_cm": 147.0, "at_other_broadenings_microohm_cm": {"0.05 eV": 152.0, "0.2 eV": 146.0, "0.4 eV": 145.0}, "notes_on_the_results": {"cautions": ["In this cell, Bragg reflections are stronger than in most of our glasses, and such partial order can lower the resistivity.", "Among the checked alloys that were calculated at 100 to 200 µΩ cm, one constant did as well as this method (22%), so a small difference from another such alloy may not be real."]}}, "density_of_states": {"method": "Our sums over the same levels, in r²SCAN without spin, by our plane-wave PAW DFT code, each broadened by exp(−x²/s²) with s = 0.15 eV, and counting both spins.", "known_error": "It wasn't checked against measurements. A measured Sommerfeld coefficient is larger than the bare one, by the electrons' coupling to vibrations and spins.", "at_the_fermi_level_per_ev_and_atom": 1.1}, "run_times": ["r²SCAN ground state and Kubo–Greenwood sums in our DFT code (102 atoms): 388 s on 16 vCPUs (AMD EPYC)."]}